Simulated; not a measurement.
{"formula": "Sc2VNi9", "space_group": "P4/mmm", "property": "plasma frequency and Fermi velocity", "method": {"name": "r²SCAN", "program": "The DFT code and BoltzTraP2 26.3.1", "known_error": "In our tests on 28 metals, its plasma frequencies missed the measured ones by 13% in the median and were mostly too high, most of all in the magnets Fe and FeSn, at 1.7 and 2.6 times the measured."}, "notes": ["BoltzTraP2 interpolated the bands from 6210 irreducible k-points. The sums over the Fermi surface are at 300 K, without spin–orbit coupling. The plasma frequency is Drude's, unscreened. All electrons are taken to have one mean free path λ, which isn't calculated. Correlations that make electrons heavier are left out.", "These are the figures of the magnetic order that is given, and can change much with that order."], "caution": "The crystal's structure or ground state is in some doubt; see the notes after the results.", "values": {"plasma_frequency_eV": 2.64, "rms_fermi_velocity_1e5_m_per_s": 2.88, "resistivity_times_mean_free_path_1e-16_ohm_m2": 25.4, "lowest_plasma_frequency_eV": 2.59, "highest_plasma_frequency_eV": 2.66, "resistivity_times_mean_free_path_along_best_axis_1e-16_ohm_m2": 25.2, "resistivity_times_mean_free_path_along_worst_axis_1e-16_ohm_m2": 25.8, "spin_polarisation_of_current_percent": -3}, "structure": {"cell": {"a": 3.615, "c": 10.862}, "sites": [["Sc", "2g", 0, 0, 0.3311], ["V", "1a", 0, 0, 0], ["Ni", "1c", 0.5, 0.5, 0], ["Ni", "2e", 0, 0.5, 0.5], ["Ni", "2h", 0.5, 0.5, 0.3257], ["Ni", "4i", 0, 0.5, 0.1521]], "relaxed_in": "r²SCAN", "starting_structure": "a calculated one from the Alexandria database"}, "ground_state": {"method": "r²SCAN", "program": "dft", "energy_above_hull_meV_per_atom": 11, "magnetic_order": "ferromagnetic", "kind_of_order_is_decided_in_this_method": false}, "notes_on_the_results": {"notes": ["The plasma frequency is 2.66 eV in the ab plane and 2.59 along c, with a root mean square of 2.64.", "The resistivity times λ is 25.2 × 10⁻¹⁶ Ω m² in the ab plane and 25.8 along c, with a harmonic mean of 25.4.", "The mean plasma frequency is 1.84 eV for the majority spin and 1.90 eV for the minority spin, which add in squares. In these sums the two spins have 0.09 and 0.29 states per eV and atom, with root-mean-square velocities of 4.14 and 2.36 × 10⁵ m/s. With one relaxation time, the current's spin polarisation is 3%, in favour of the minority spin.", "The remaining notes are on the crystal's structure and ground state.", "The magnetic order is undecided, since the lowest states are too close to rank with confidence. DFT often gives a metal weak moments that the real one lacks, so this one's may not be real."]}, "run_times": {"this_property": ["r²SCAN single point with band energies, 33 runs (12 atoms, 588 k-points, spin-polarised): from 20 s (bands at 60 k-points) to 54 s (bands at 381 k-points) on 16 vCPUs, summing to 18 min.", "BoltzTraP2, band interpolation and Boltzmann transport, 5 runs (12 atoms): from 4 s (21 bands, 60 irreducible k-points) to 47 s (23 bands, 2,288 irreducible k-points) on 4 vCPUs (AMD EPYC), summing to 81 s.", "BoltzTraP2, band interpolation and Boltzmann transport (12 atoms, 23 bands, 6,210 irreducible k-points): 3.7 min on 32 vCPUs (AMD EPYC).", "Together these used 6.9 vCPU-hours."]}}